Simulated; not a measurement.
{"formula": "Ta2CoIrGe2", "space_group": "Pm", "property": "refractive index and optical absorption", "method": {"name": "r²SCAN by independent particles, moved to HSE06's gap, without excitons, local fields, phonons or spin–orbit coupling", "program": "dft", "known_error": "In our tests on 54 crystals with direct gaps over 1.2 eV, it missed the refractive index measured below the gap by 3% on average, while Abbe numbers were about a quarter too high, and absorption near the edge was often only half the measured."}, "notes": ["If p, d or f levels of Ir form a band edge, spin–orbit coupling mixes them, which can brighten a weak or forbidden transition, though not one that parity forbids, and can shrink the spread between polarisations.", "The onsets share the error of HSE06's gap. In our tests on eight compounds of Cr, Fe, Co or Ni without moments, HSE06's gap was always wider than the measured one, by 0.5 to 2.3 eV, about as much as it lay above plain r²SCAN's.", "The remaining notes are on the crystal's structure and ground state.", "r²SCAN puts the magnetic metals Cr, Fe and Co too low in energy beside many of their compounds, so one that has been made can seem unstable, most of all where that element is among its competing phases.", "In an intermetallic compound, boride, carbide or silicide of a transition metal, the gap in r²SCAN can be too wide as well as too narrow.", "With spin–orbit coupling a gap in r²SCAN is usually too narrow, so it needn't be nearer the real one than the gap without."], "caution": "Some of these results are doubtful; see the notes after them.", "values": {"refractive_index_at_long_wavelengths": 4.05, "electronic_permittivity": 16.4, "refractive_index_at_589_nm": 4.89, "refractive_index_at_589_nm_by_polarisation": {"along b": 4.87, "along a": 4.88, "perpendicular to the ab plane": 4.93}, "birefringence_at_long_wavelengths": 0.032, "birefringence_at_589_nm": 0.059, "abbe_number": null, "onset_of_direct_absorption_at_1_per_μm_eV": 2.17, "onset_above_band_gap_eV": 0.6, "onset_of_direct_absorption_at_10_per_μm_eV": 2.54, "direct_absorption_at_589_nm_per_μm": 0.64, "efficiency_of_an_ideal_solar_cell_0.5_μm_thick_by_direct_absorption_percent": 14.9}, "structure": {"cell": {"a": 7.158, "b": 4.116, "c": 13.672, "beta": 99.72}, "sites": [["Ta", "1a", 0, 0, 0], ["Ta", "1a", 0.2389, 0, 0.7496], ["Ta", "1a", 0.488, 0, 0.5028], ["Ta", "1a", 0.7456, 0, 0.2417], ["Ta", "1b", 0.0089, 0.5, 0.5052], ["Ta", "1b", 0.2447, 0.5, 0.241], ["Ta", "1b", 0.5026, 0.5, 0.0056], ["Ta", "1b", 0.7635, 0.5, 0.758], ["Co", "1a", 0.1853, 0, 0.5658], ["Co", "1a", 0.688, 0, 0.0612], ["Co", "1a", 0.9407, 0, 0.817], ["Co", "1b", 0.1856, 0.5, 0.0598], ["Ir", "1a", 0.4331, 0, 0.3095], ["Ir", "1b", 0.4377, 0.5, 0.8155], ["Ir", "1b", 0.6877, 0.5, 0.5671], ["Ir", "1b", 0.9359, 0.5, 0.311], ["Ge", "1a", 0.1238, 0, 0.3817], ["Ge", "1a", 0.3704, 0, 0.1169], ["Ge", "1a", 0.6362, 0, 0.8804], ["Ge", "1a", 0.8834, 0, 0.6315], ["Ge", "1b", 0.12, 0.5, 0.8794], ["Ge", "1b", 0.3652, 0.5, 0.6258], ["Ge", "1b", 0.6238, 0.5, 0.3769], ["Ge", "1b", 0.8732, 0.5, 0.1173]], "relaxed_in": "r²SCAN", "starting_structure": "a calculated one from the Open Quantum Materials Database"}, "ground_state": {"method": "r²SCAN", "program": "dft", "energy_above_hull_meV_per_atom": 29, "magnetic_order": "none"}, "notes_on_the_results": {"notes": ["Every transition is moved up by 0.41 eV, which makes the least direct gap 1.70 eV, as in HSE06. The band gap in HSE06 is 1.57 eV, and without phonons nothing is absorbed between the two.", "The transition across r²SCAN's least direct gap, at Γ, is forbidden or nearly so: its Kane energy 2|p|²/m is under 0.01 eV. The first transition at that point whose mean Kane energy is 1 eV or more lies 0.90 eV higher.", "Direct absorption that is under 1 per μm, but can still matter in a thick piece, begins at the least direct gap of 1.70 eV.", "Some polarisation reaches 1 per μm at 2.10 eV, and at 2.24 eV all of them do, a spread of 0.14 eV. The first polarisation lies at 9° from c and the last nearly perpendicular to the bc plane, 88° apart.", "Up to 9 eV, the mean ε₂, smoothed by 0.1 eV, has a peak of 35 at 3.2 eV.", "Light of 589 nm lies above the direct gap, so the index there is the real part of a complex one, which we haven't tested and which can change fast with the wavelength. The mean index rises by 1.1120 from 656 to 486 nm, for an Abbe number of 3.5, which doesn't count, since the crystal absorbs at or near those wavelengths.", "Sunlight (AM1.5G) offers 26.6 mA/cm² above the band gap of 1.57 eV, of which a film 500 nm thick on a mirror, with no reflection at its front, absorbs 12.9 by direct transitions. With only the radiative loss of a perfect absorber with that gap, a film's efficiency would be 14.9%.", "Spin–orbit coupling, which is left out, narrows the least direct gap by 0.12 eV, and may move the onsets by as much.", "The remaining notes are on the crystal's structure and ground state.", "The ground state's band edges weren't searched for again with spin–orbit coupling, so its gap with that may be too wide."]}, "run_times": {"this_property": ["HSE06 single point with band energies (24 atoms, 40 k-points, bands at 4 k-points): 47 s on 32 vCPUs (Intel Xeon).", "r²SCAN single point with independent-particle optics (24 atoms, 40 k-points, 337 bands, k·p interpolation between the k-points): 7.4 min on 4 vCPUs (Intel Xeon).", "r²SCAN single point with independent-particle optics (24 atoms, 40 k-points, 1 k-point for the optics, 112 empty bands): 2.9 min on 4 vCPUs (Intel Xeon).", "Together these used 67 vCPU-minutes."]}}